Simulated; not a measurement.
{"step": "Mo(Cp)* + O* → Mo* + cyclo[CH(O)CHCHCHCH]*", "abbreviations": {"Cp": "cyclopentadienyl, C5H5"}, "face": "Mo(321)", "about": "Part of a network of reactions for the thermal atomic layer deposition of Mo on itself. The slab was cut from the crystal at rev-vdW-DF2's lattice (a = 3.149 Å), and is 8.2 Å thick, with its lowest 45% of atoms held. It has narrow (110) terraces, between close-packed steps. In rev-vdW-DF2's tests of this slab with Cl, CO and an adatom, a finer k-mesh than the energies' moved an energy of adsorption by up to 0.02 eV (0.9%), a wider cell (where the site was the same) by 0.010 eV (0.5%), and more held layers by 0.007 eV (0.4%), where the percentages are of those energies' mean size.", "method": "Plane-wave PAW DFT in our DFT code. rev-vdW-DF2 made the structures and vibrations, from starts that learned potentials proposed, and r²SCAN+rVV10, optB88-vdW and RPBE are single points on those structures. optB88-vdW is close kin to rev-vdW-DF2, so their agreement shows little, and RPBE has no dispersion, so it binds large fragments too weakly. A star marks what is adsorbed. Each fragment is alone in its cell on a clean face, where a film that grows is crowded and rough. Energies are electronic, with no zero-point energy unless they say so. The slab is Mo66, with its lowest 30 atoms held, in a cell of 1.11 nm² by 25 Å, with a dipole correction. Its k-mesh is 2×2 shifted for structures and 3×3 for energies, which are extrapolated from a Gaussian smearing of 0.2 eV. Each energy had a search for lower electronic states. rev-vdW-DF2's also tested for a magnet, and the other methods have spin only where it found one. Wavenumbers are with the slab held still, so by the reduced mass the stretch of a bond to one of its atoms is too low, by up to about half where that atom is much the lighter. Reactants and products are each at their lowest found, and apart, from runs that aren't among those timed here. Atoms count as bonded within 1.22 times the sum of their covalent radii plus 0.1 Å, and hollows of different stacking aren't told apart.", "search": "The learned potential PET-MAD began 64 scans, and refined the lowest. Another learned potential climbed from 32 copies of the lowest tops. DFT tried 2 of the lowest paths, and a lower one may exist. Moves between sites and conformers are taken to be faster than the step. One calculator jumped between all these structures, which is the likely cause of any warning on its trajectory's energy.", "known_errors": ["Against 15 barriers of small molecules on Ru, Rh, Ir and NiAl, derived from measurements (three are those of functionals that match molecular beams, one of them RPBE), the mean absolute error was 0.41 eV (46% of the mean size) in rev-vdW-DF2, 0.50 (55%) in r²SCAN+rVV10, 0.35 (39%) in optB88-vdW and 0.16 (18%) in RPBE. On average rev-vdW-DF2 put the 7 from the gas 0.56 eV (77%) too low, the 5 splittings on the surface 0.29 eV (31%) too low and the 3 recombinations 0.28 eV (22%) too high. In rev-vdW-DF2, 29 differences between them of over 0.2 eV (0.87 on average) were 58% off, and 86% had the right sign. So rev-vdW-DF2 missed our pass mark (0.2 eV and 25%, with differences under 50% off and 85% right in sign). RPBE met it. Trends between faces are barely tested. No measured case had a halogen, a precursor or a large ligand, or was on Mo or a silicide.", "In all 26 whole reactions that were checked against tabulated enthalpies (of metal halides, carbonyls and RuO₄), all four methods put the way from the gaseous precursor to the film too far uphill, by a mean 1.6 to 1.9 eV a molecule (47% to 57% of the mean size). Their spread doesn't show this error, and how it's shared among the steps is unknown.", "A random 162 steps were searched again on PET-MAD alone, about three times as hard and from another seed. In rev-vdW-DF2 its top was over 0.1 eV lower (about 14% of a typical barrier) in 24, and that much higher in 11. Only 10 of the lower ones were converged saddles that lead to the products, and those were at most 0.5 eV lower.", "As a test of the program alone, VASP made r²SCAN+rVV10 single points on the same structures for 1099 steps of smaller fragments without spin. Its barriers differed from our DFT code's by a mean 0.004 eV (0.6% of their mean size), and by at most 0.03."], "outcome": "On the lowest proposed path DFT couldn't converge this step's saddle, so the barrier is only an estimate, which may be too high or too low. The top is no stationary point: DFT relaxed it with its reacting coordinates held where PET-MAD's path was highest, and with springs on any other bond within the adsorbate that was about to part. ", "reaction_energy_eV": {"rev-vdW-DF2": 1.71, "r²SCAN+rVV10": 1.86, "optB88-vdW": 1.59, "RPBE": 1.4, "range": "0.46 eV, 28% of their mean size (0.27 eV without RPBE)", "signs": "agree"}, "in_rev-vdW-DF2": {"apart": {"Mo(Cp)*": "Mo to 6 Mo; C to 1 Mo (×2); C to 3 Mo (×2); H to 1 Mo (×2)", "O*": "O to 3 Mo", "Mo*": "Mo to 6 Mo", "cyclo[CH(O)CHCHCHCH]*": "O to 2 Mo; C to 1 Mo (×2); C to 2 Mo (×3)"}, "at_the_top": {"bonds_to_the_slab_Å": {"Mo1–Mo(s)": [2.44, 2.51, 2.57, 2.85, 3.1, 3.16], "C2–Mo(s)": [2.33], "C4–Mo(s)": [2.35, 2.56], "C6–Mo(s)": [2.52], "C8–Mo(s)": [2.42], "C10–Mo(s)": [2.37], "O12–Mo(s)": [2.07, 2.15, 2.17]}, "own_bonds_Å": {"C2–C4": 1.46, "C4–C6": 1.46, "C6–C8": 1.45, "C2–C10": 1.41, "C8–C10": 1.45}, "bader_charge_e": -1.64, "bader_charges_e": {"Mo1": -0.18, "C2": -0.14, "C4": -0.27, "C6": 0.1, "C8": -0.21, "C10": -0.15, "O12": -1.05}, "work_function_eV": {"clean": 4.45, "with_it": 3.93}, "d_band_centre_of_the_bonded_atoms_when_clean_eV": -0.2, "largest_move_of_a_slab_atom_Å": 0.2, "wavenumbers_cm-1": "312i 51 73 79 112 167 205 261 286 299 327 358 537 605 712 732 745 788 801 832 935 946 996 1019 1055 1116 1220 1239 1317 1357 1382 2917 3027 3058 3119 3145"}}, "run_times": ["a search for a fragment's poses with the learned potential PET-MAD (77 atoms): 574 s on 16 vCPUs (AMD EPYC).", "a search for a step's saddles with the learned potential PET-MAD (78 atoms): 2,777 s on 16 vCPUs (AMD EPYC).", "rev-vdW-DF2 search for a saddle and its ends in our DFT code, with the learned potential PET-MAD choosing the steps (78 atoms): 12,764 s on 16 vCPUs (Intel Xeon).", "rev-vdW-DF2 relaxation of a slab in our DFT code (66 atoms): 29 s on 16 vCPUs (AMD EPYC).", "rev-vdW-DF2 single point on a slab in our DFT code, with a search for lower electronic states, 3 runs (66 to 78 atoms): 16 to 1,201 s each on 16 vCPUs (AMD EPYC, Intel Xeon).", "r²SCAN+rVV10 single point on a slab in our DFT code, with a search for lower electronic states, 2 runs (66 to 78 atoms): 117 to 160 s each on 16 vCPUs (AMD EPYC).", "optB88-vdW single point on a slab in our DFT code, with a search for lower electronic states, 2 runs (66 to 78 atoms): 36 to 110 s each on 16 vCPUs (AMD EPYC, Intel Xeon).", "RPBE single point on a slab in our DFT code, with a search for lower electronic states, 2 runs (66 to 78 atoms): 34 to 51 s each on 16 vCPUs (AMD EPYC).", "searches for saddles and their ends with a learned potential, and not DFT (78 atoms): 22 s on one shared H100.", "rev-vdW-DF2 force constants of an adsorbate by finite differences in our DFT code, 2 runs (78 atoms): 567 to 903 s each on 16 vCPUs (AMD EPYC, Intel Xeon)."]}